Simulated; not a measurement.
{"formula": "Pd8InSb2", "space_group": "Cm", "property": "Bader charges", "method": {"name": "r²SCAN, with Bader's analysis of the density", "program": "our DFT code", "known_error": "In our tests on over 100 crystals, our DFT code's and VASP's mean charges of an element differed by 0.01 e in the median, and by about 0.3 e at most, in perchlorates, where our DFT code's match a calculation with all the electrons."}, "notes": ["Sites are numbered by element in the order of the structure's list, and are given only where an element's atoms differ by 0.05 e or more.", "A Bader charge is not an oxidation state: in a salt it's usually smaller, and in an alloy it also counts how the atoms share the space.", "Our own script averages the atoms' charges, and gives any maximum of the density on a bond between two like atoms of a non-metal or metalloid to those atoms.", "Electrons between the atoms, as in an electride, count as an atom's unless the density has a maximum there.", "The values leave out spin–orbit coupling."], "values": {"mean_charges_e": {"Pd": -0.26, "In": 0.78, "Sb": 0.65}, "charges_of_unlike_sites_e": {"Pd1": -0.27, "Pd2": -0.33, "Pd3": -0.22, "Pd4": -0.24, "Pd5": -0.27}, "mean_basin_volumes_Å3": {"Pd": 17.1, "In": 16.1, "Sb": 17.0}}, "structure": {"cell": {"a": 7.272, "b": 13.493, "c": 4.739, "beta": 126.62}, "sites": [["Pd", "2a", 0, 0, 0], ["Pd", "2a", 0.2333, 0, 0.729], ["Pd", "4b", 0.0982, 0.3789, 0.921], ["Pd", "4b", 0.3137, 0.1708, 0.1439], ["Pd", "4b", 0.3284, 0.311, 0.6454], ["In", "2a", 0.5787, 0, 0.4168], ["Sb", "4b", 0.0496, 0.1606, 0.3677]], "relaxed_in": "r²SCAN", "starting_structure": "a calculated one from the Alexandria database"}, "ground_state": {"method": "r²SCAN", "program": "our DFT code", "energy_above_hull_meV_per_atom": 47, "magnetic_order": "none"}, "run_times": {"this_property": ["Our DFT code, r²SCAN single point with Bader charges (11 atoms, 540 k-points): 66 s on 16 vCPUs (Intel Xeon)."]}}